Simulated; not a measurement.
{"formula": "MgIn2HfO6", "space_group": "R3", "property": "Raman spectrum", "method": {"name": "harmonic modes at Γ, from force constants, Born charges and Raman tensors by perturbation theory in r²SCAN, with Placzek's formula for a powder's areas at 532 nm and 300 K, off resonance", "program": "The DFT code, with our own scripts for the modes, their symmetries and their areas", "known_error": "In our tests on 40 insulators, half of 110 measured Raman lines were met within 1.4%, and nine in ten within 7%; the line of largest area was the one that is measured strongest in 8 of 10 crystals (whose spectra we took from memory), and no efficiency was set against a measured one."}, "notes": ["Strongest means of largest area. Widths aren't calculated, and a narrow line may stand taller.", "Only a few kinds of bond are examined in naming a mode's motion, so it may also stretch others.", "Stability away from Γ wasn't calculated.", "The values leave out spin–orbit coupling.", "The remaining notes are on the crystal's structure and ground state.", "The gap in r²SCAN is typically 20 to 30% too narrow, by our tests."], "caution": "Some of these results are doubtful; see the notes after them.", "structure": {"cell": {"a": 5.39, "c": 14.407}, "sites": [["Mg", "3a", 0, 0, 0], ["In", "3a", 0, 0, 0.2149], ["In", "3a", 0, 0, 0.7115], ["Hf", "3a", 0, 0, 0.5001], ["O", "9b", 0.0167, 0.7124, 0.6015], ["O", "9b", 0.0225, 0.3748, 0.7693]], "relaxed_in": "r²SCAN", "starting_structure": "a calculated one from the Alexandria database"}, "values": {"lines_allowed_by_symmetry": 18, "strongest_line_cm-1": 459, "strongest_line_percent_of_area": 14, "strongest_line_efficiency_1e-9_per_cm_per_sr": 37, "total_efficiency_1e-9_per_cm_per_sr": 260, "lines": [{"frequency_cm-1": 125, "symmetry": "A", "area_percent_of_strongest": 36, "kinetic_energy_and_motion": "In 67%, Hf 30%"}, {"frequency_cm-1": 160, "symmetry": "E", "area_percent_of_strongest": 47, "kinetic_energy_and_motion": "In 56%, Hf 37%"}, {"frequency_cm-1": 194, "symmetry": "A", "area_percent_of_strongest": 34, "kinetic_energy_and_motion": "In 69%, Hf 16%"}, {"frequency_cm-1": 195, "symmetry": "E", "area_percent_of_strongest": 34, "kinetic_energy_and_motion": "In 71%, Hf 19%"}, {"frequency_cm-1": 258, "symmetry": "E", "area_percent_of_strongest": 65, "kinetic_energy_and_motion": "O 89%"}, {"frequency_cm-1": 266, "symmetry": "A", "area_percent_of_strongest": 77, "kinetic_energy_and_motion": "O 81%"}, {"frequency_cm-1": 288, "symmetry": "E", "area_percent_of_strongest": 51, "kinetic_energy_and_motion": "O 67%, Mg 22%"}, {"frequency_cm-1": 308, "symmetry": "A", "area_percent_of_strongest": 17, "kinetic_energy_and_motion": "Mg 80%; stretches Mg–O"}, {"frequency_cm-1": 323, "symmetry": "E", "area_percent_of_strongest": 22, "kinetic_energy_and_motion": "Mg 57%, O 39%; stretches Mg–O"}, {"frequency_cm-1": 383, "symmetry": "A", "area_percent_of_strongest": 30, "kinetic_energy_and_motion": "O 99%"}, {"frequency_cm-1": 395, "symmetry": "E", "area_percent_of_strongest": 60, "kinetic_energy_and_motion": "O 88%"}, {"frequency_cm-1": 436, "symmetry": "E", "area_percent_of_strongest": 42, "kinetic_energy_and_motion": "O 92%; stretches Hf–O and Mg–O"}, {"frequency_cm-1": 459, "symmetry": "A", "area_percent_of_strongest": 100, "kinetic_energy_and_motion": "O 97%"}, {"frequency_cm-1": 488, "symmetry": "A", "area_percent_of_strongest": 14, "kinetic_energy_and_motion": "O 98%; stretches Hf–O"}, {"frequency_cm-1": 509, "symmetry": "E", "area_percent_of_strongest": 54, "kinetic_energy_and_motion": "O 97%"}, {"frequency_cm-1": 575, "symmetry": "A", "area_percent_of_strongest": 6, "kinetic_energy_and_motion": "O 100%"}, {"frequency_cm-1": 583, "symmetry": "E", "area_percent_of_strongest": 10, "kinetic_energy_and_motion": "O 98%; stretches Hf–O"}, {"frequency_cm-1": 669, "symmetry": "A", "area_percent_of_strongest": 14, "kinetic_energy_and_motion": "O 100%; stretches Hf–O"}], "optical_modes_by_where_symmetry_allows_them": {"Raman and infrared": "9A + 9E"}, "mean_electronic_permittivity": 4.06}, "ground_state": {"method": "r²SCAN", "program": "dft", "energy_above_hull_meV_per_atom": 59, "magnetic_order": "none"}, "notes_on_the_results": {"notes": ["The line at 266 cm⁻¹ is 77% as strong as the strongest, so the calculation's error could make them change places.", "In the vibration at 459 cm⁻¹, with the largest move of an atom taken as 0.1 Å, the first-order changes of length include −0.04 to +0.05 Å for Hf–O (2.04 to 2.16 Å long, and changing most at 2.16), −0.10 to −0.01 Å for Mg–O (2.07 to 2.20 Å long, and changing most at 2.07) and −0.05 to +0.09 Å for In–O (2.11 to 2.29 Å long, and changing most at 2.13).", "For the three strongest lines, the sites with at least 15% of the kinetic energy are: O1 (52%) and O2 (45%) in the A line at 459 cm⁻¹; O2 (49%) and O1 (32%) in the A line at 266 cm⁻¹; O2 (78%) in the E line at 258 cm⁻¹. An element's sites are numbered in the structure's order.", "Polar modes are given at their transverse frequencies, with only the Raman area that is scattered within about 15 cm⁻¹ of those. Their longitudinal and oblique waves scatter at other frequencies, up to 683 cm⁻¹, and are left out of the lines, the total and the shares."]}, "run_times": {"this_property": ["r²SCAN DFPT Γ-point phonons, permittivity and Born charges with their ground state (10 atoms, 98 k-points, further k-points of its own for the field's response): 28 s on 16 vCPUs (Intel Xeon).", "r²SCAN DFPT Raman tensors and χ⁽²⁾ with their ground state (10 atoms, 3×3×3 k-mesh, 5×5×5 k-mesh for the density and further k-points of its own for the field's response): 63 s on 16 vCPUs (Intel Xeon).", "Together these used 24 vCPU-minutes."]}}